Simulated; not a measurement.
{"formula": "BaCr(BO3)2", "space_group": "P-1", "property": "magnetic ground state among collinear orders", "method": {"name": "r²SCAN+U (U = 1 eV on Cr)", "program": "dft", "known_error": "On oxides and halides with a U in our tests, it told rightly whether a magnet has a net moment or is an antiferromagnet in 158 of 184, missed measured ordered moments by 0.3 μB on average, and gave an order to 10 of 11 that really have none. Its competing phases and elements may have used any of our builds. Put on one zero, their energies agreed within 0.13 meV per atom in nine of ten, but about one magnetic run in fifty ended in another state."}, "notes": ["The moments are spins alone, and a site's is that within a sphere whose radius is about 0.4 of its atom's shortest bond.", "A label such as O2 counts that element's sites, in the structure's order.", "With a U, an order of the d orbitals can distort a crystal far more than it really does."], "caution": "Some of these results are doubtful; see the notes after them.", "structure": {"cell": {"a": 4.914, "b": 4.944, "c": 6.217, "alpha": 66.61, "beta": 89.29, "gamma": 60.91}, "sites": [["Ba", "1a", 0, 0, 0], ["Cr", "1f", 0.5, 0, 0.5], ["B", "2i", 0.2275, 0.5378, 0.6877], ["O", "2i", 0.0808, 0.3683, 0.2993], ["O", "2i", 0.3347, 0.7461, 0.6969], ["O", "2i", 0.4476, 0.2169, 0.7109]], "relaxed_in": "r²SCAN+U (U = 1 eV on Cr)", "starting_structure": "a calculated one from the Alexandria database"}, "values": {"magnetic_order": "ferromagnetic", "kind_of_order_is_decided_in_this_method": false, "net_moment_μB_per_formula_unit": 2.0, "magnetisation_T": 0.2, "site_moments_μB": {"Cr": 1.78, "O2": -0.06}, "list_of_orders": [{"order": "parallel spins", "energy_meV_per_magnetic_atom": 0}, {"order": "spins opposed in none of the Cr–Cr pairs at 4.91 Å, none at 4.94 Å, all at 6.22 Å and all at 6.32 Å", "energy_meV_per_magnetic_atom": 1.0}, {"order": "spins opposed in none of the Cr–Cr pairs at 4.91 Å, half at 4.94 Å, 1/4 at 6.22 Å and none at 6.32 Å", "energy_meV_per_magnetic_atom": 3.5}, {"order": "spins opposed in none of the Cr–Cr pairs at 4.91 Å, all at 4.94 Å, half at 6.22 Å and all at 6.32 Å", "energy_meV_per_magnetic_atom": 6.4}, {"order": "spins opposed in all of the Cr–Cr pairs at 4.91 Å, none at 4.94 Å, none at 6.22 Å and all at 6.32 Å", "energy_meV_per_magnetic_atom": 6.9}]}, "ground_state": {"method": "r²SCAN+U", "program": "dft", "energy_above_hull_meV_per_atom": 86}, "notes_on_the_results": {"notes": ["By their coarse meshes of k-points, the list's energies can be several meV off.", "The crystal's relaxation began in space group R-3 with 10 atoms in the primitive cell, and didn't keep that symmetry.", "The magnetic order is undecided, since the lowest states are too close to rank with confidence. One of them has opposed spins and no net moment, and the values are for another.", "This is the lowest state found from 14 collinear starts. The list's distances and energies, per Cr, are from rougher runs with fewer k-points, on the structure relaxed from parallel spins. With the full k-points, and relaxed only where that promised a gain, the best other state lies 1.0 meV per Cr higher. The gap depends on the order: in r²SCAN+U and on the same k-points, another state, with opposed spins and no net moment, has a gap that is 0.11 eV wider. The list leaves out further states, from +6.5 up.", "The electrons with a U may settle in several states, and this is the lowest that a search found in this cell. The orbitals with a U have less symmetry than the starting structure, and the atoms were free to follow.", "In our tests on oxides of tetravalent or pentavalent Cr, so narrow a gap in r²SCAN with a U was typically a quarter of HSE06's. So it may be several times too narrow, though the only one that we could set against measurement was too wide."]}}